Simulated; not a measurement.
{"formula": "TaNi6Sn", "space_group": "P4/mmm", "property": "electric field gradients and quadrupole couplings", "method": {"name": "r²SCAN", "program": "our DFT code", "known_error": "In our tests on 74 crystals, 83 quadrupole couplings of various elements lay typically 10% from the measured ones, and within 25% four times in five, though small ones can be far off."}, "notes": ["The gradients are for atoms at rest. Vzz is the tensor's principal value of largest size. A coupling is the size of eQVzz/h, for the isotope's tabulated quadrupole moment Q (Stone, IAEA, INDC(NDS)-0833, 2021). A site's number counts its element's sites in the structure's order.", "Spin–orbit coupling is left out, which can move the gradients at and beside Ta and Sn. In our tests it moved some heavy elements' by next to nothing, and Bi's in Bi₂Se₃ by over half."], "caution": "Some of these results are doubtful; see the notes after them.", "values": {"sites": {"Ta": {"Vzz_1e21_V_per_m2": 2.56, "asymmetry": 0.0, "isotope": "181Ta", "quadrupole_coupling_size_MHz": 196, "highest_NQR_line_MHz": 42.0}, "Ni1": {"Vzz_1e21_V_per_m2": -4.25, "asymmetry": 0.0, "Vzz_axis": "along c", "isotope": "61Ni", "quadrupole_coupling_size_MHz": 16.6, "highest_NQR_line_MHz": 8.32}, "Ni2": {"Vzz_1e21_V_per_m2": -2.96, "asymmetry": 0.0, "Vzz_axis": "along c", "isotope": "61Ni", "quadrupole_coupling_size_MHz": 11.6, "highest_NQR_line_MHz": 5.8}, "Ni3": {"Vzz_1e21_V_per_m2": -3.27, "asymmetry": 0.25, "Vzz_axis": "at right angles to c", "isotope": "61Ni", "quadrupole_coupling_size_MHz": 12.8, "highest_NQR_line_MHz": 6.47}, "Sn": {"Vzz_1e21_V_per_m2": 1.64, "asymmetry": 0.0}}}, "structure": {"cell": {"a": 3.665, "c": 7.315}, "sites": [["Ta", "1a", 0, 0, 0], ["Ni", "1c", 0.5, 0.5, 0], ["Ni", "1d", 0.5, 0.5, 0.5], ["Ni", "4i", 0, 0.5, 0.2411], ["Sn", "1b", 0, 0, 0.5]], "relaxed_in": "r²SCAN", "starting_structure": "a guess, made by putting other elements into another crystal's structure, and relaxing or resizing it with learned potentials"}, "ground_state": {"method": "r²SCAN", "program": "our DFT code", "energy_above_hull_meV_per_atom": 6, "magnetic_order": "none"}, "notes_on_the_results": {"notes": ["By Löwdin's projections, Ni1's d orbitals hold 8.83 electrons, and dxy + dx²−y² − (dxz + dyz)/2 − dz² is −0.10, with z along the axis of Vzz; Ni2's d orbitals hold 8.94 electrons, and dxy + dx²−y² − (dxz + dyz)/2 − dz² is −0.03, with z along the axis of Vzz; Ni3's d orbitals hold 8.87 electrons, and dxy + dx²−y² − (dxz + dyz)/2 − dz² is −0.04, with z along the axis of Vzz. These counts move charge from anions to cations, so they compare only between sites with like neighbours, and to about 0.03 electron. A positive imbalance makes Vzz more positive, but uneven p orbitals, which aren't counted, often outweigh it.", "The gradient at Ni1, Ni2 and Ni3 is less sure than the known error says. In our repeats of gradients over 0.3 × 10²¹ V/m² that passed our other checks, our DFT code's and VASP's sizes differed by over a quarter at 17 of 48 sites of Ni and 12 of 44 of Ir, against 4% of all others.", "At Ta and Sn, a coarser mesh of k-points may change the gradient by up to a quarter, or by 0.04 × 10²¹ V/m² where it is small."]}, "run_times": {"this_property": ["Our DFT code, r²SCAN single point with electric field gradients (8 atoms, 3,872 k-points): 22 s on 16 vCPUs (AMD EPYC).", "Our DFT code, r²SCAN single point with electric field gradients (8 atoms, 1,728 k-points): 33 s on 4 vCPUs (AMD EPYC).", "Our DFT code, r²SCAN single point (8 atoms, 968 k-points): 28 s on 4 vCPUs (AMD EPYC).", "Together these used 9.9 vCPU-minutes."]}}